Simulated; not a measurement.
{"formula": "Ge3As4", "space_group": "P-43m", "property": "second-order optical susceptibility", "method": {"name": "r²SCAN perturbation theory to third order, for the electrons at low frequency with the ions held", "program": "The DFT code, with our own scripts for the figures over directions", "known_error": "The error of these figures isn't known, since our tests against measurement counted no such run."}, "notes": ["The response has local fields but no excitons, and keeps r²SCAN's own gap, which is about 0.4 eV on its k-mesh, though a mesh can miss the band edges.", "A direction in square brackets is a lattice vector's."], "caution": "Some of these results are doubtful; see the notes after them.", "structure": {"cell": {"a": 5.463}, "sites": [["Ge", "3c", 0, 0.5, 0.5], ["As", "4e", 0.2207, 0.2207, 0.2207]], "relaxed_in": "r²SCAN", "starting_structure": "a calculated one from the Materials Project"}, "values": {"powder_d_pm_per_V": null, "largest_d_with_pump_and_harmonic_polarised_alike_pm_per_V": null}, "ground_state": {"method": "r²SCAN", "program": "dft", "energy_above_hull_meV_per_atom": 56, "magnetic_order": "none"}, "notes_on_the_results": {"notes": ["This run failed a check, so its figures are only in these notes, as calculated, and aren't given as values. In r²SCAN the least direct gap is only 0.48 eV, under our limit of 0.7 eV, below which a response of third order depends strongly on the gap, and may not be converged.", "d = χ⁽²⁾/2 in pm/V, with x, y and z along a, b and c: d₁₄ = +411, and symmetry gives the rest.", "Kurtz and Perry's root mean square over orientations, as for a powder, is 348 pm/V. With the pump and its harmonic polarised alike, d reaches 475 pm/V, along [111].", "The electrons' refractive index at low frequency is 4.090. Miller's ratio, the powder's d over the cube of the mean susceptibility of 15.7, is 0.089 pm/V. The run bounds its own numerical error at 0.23 pm/V in an entry of d.", "The remaining notes are on the crystal's structure and ground state.", "In r²SCAN, a gap as narrow as this crystal's is often half the real one, or less."]}, "run_times": {"this_property": ["r²SCAN DFPT Raman tensors and χ⁽²⁾ with their ground state (7 atoms, 5×5×5 k-mesh, 10×10×10 k-mesh for the density and further k-points of its own for the field's response): 4.5 min on 16 vCPUs (Intel Xeon)."]}}